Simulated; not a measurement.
{"reaction": "PCl2(OH) → PCl2 + OH", "what": "Loss of OH from dichloro(hydroxy)phosphine as a radical, in the gas", "ligands": {"OH": "hydroxo"}, "about": "Each species is calculated as one uncharged molecule in vacuum, in its lowest form found, whatever its form in a real solid, liquid or vapour. Molecules are chosen to fill series, and some have never been made.", "series": ["Loss of OH from MCl2(OH) as a radical, in the gas", "Loss of X from PCl2X as a radical, in the gas", "Loss of OH from P(OH)Z2 as a radical, in the gas"], "method": {"program": "The DFT code, in Gaussian basis sets, with all electrons and scalar relativity (X2C).", "structures": "Shapes, conformers and spins were searched with the learned potential OrbMol-v2. The lowest few of each spin were then relaxed in PBE0-D3(BJ), which also gave the harmonic vibrations. That used x2c-TZVPPall on C and H, and the energies' basis on other atoms.", "energies": "Single points on those structures, each with a search for lower electronic states, in x2c-TZVPPall (quadruple zeta from K on) with added diffuse functions, and with no counterpoise correction. Open shells are unrestricted, and so is a singlet where that lowers it. Each species has the spin that is lowest in ωB97M-V, which is the main method. ωB97M(2) is a double hybrid.", "CCSD(T)": "On restricted Hartree–Fock orbitals, in x2c-TZVPPall, plus MP2's change on going to x2c-QZVPPall with added diffuse functions. Hf to Hg instead have cc-pwCVTZ-PP and cc-pwCVQZ-PP, with core potentials. The valence is correlated, with any shells just under it, and the rest is frozen. It isn't extrapolated to a complete basis.", "thermal_terms": "An ideal gas at 1 bar, of rigid rotors with PBE0-D3(BJ)'s unscaled harmonic vibrations. The entropy of modes under about 100 cm⁻¹ is damped by Grimme's formula. Only one conformer counts, so entropies and free energies of floppy molecules are rough. All the methods share these terms, and the spin–orbit shift.", "charges_and_bond_orders": "Intrinsic charges and spin populations come from the DFT code's own form of intrinsic atomic orbitals, and bond orders are Wiberg–Mayer indices in similar orbitals.", "spin_orbit_coupling": "Only degenerate radicals' first-order lowering is counted, from their PBE0 orbitals, or for a free atom from the DFT code's built-in PBE atom."}, "check_against_measurements": "This reaction counts as unchecked, as the check had too few cases like it. On 36 measured main-group bond enthalpies (nearly all to H, halogens or alkyls, and none of them to Ga or In), ωB97M-V is off by a mean of 10 kJ/mol (3.1%), and passes the marks that were set beforehand.", "check_of_the_search": "Of 139 random reactions that were searched again, with 2.5 times the effort and other random starts, 0 of 263 species and 2 of 32 saddles came out over 4 kJ/mol lower. The largest fall in a barrier was 41 kJ/mol (13%). The reaction enthalpies moved by a mean of 0.1 kJ/mol (0.04%). That leaves out 1 whose repeat hadn't ended.", "products_less_reactants": {"enthalpy_at_298_K_kJ_per_mol": {"ωB97M-V": 410.4, "PBE0-D3(BJ)": 391.3, "r²SCAN-D4": 389.0, "ωB97M(2)": 410.7, "CCSD(T)": 402.5}, "agreement": "The 5 values agree on its sign. They span 22 kJ/mol, or 5% of ωB97M-V's.", "its_parts_kJ_per_mol": {"ωB97M-V electronic energy": 422.4, "spin–orbit shift": -0.8, "PBE0-D3(BJ) zero-point energy": -16.7, "heating to 298 K": 5.6}, "PBE0-D3(BJ)_entropy_at_298_K_J_per_mol_K": 156, "ωB97M-V_Gibbs_energy_at_1_bar_kJ_per_mol": {"298 K": 364, "500 K": 332, "700 K": 301}, "D3(BJ)_dispersion's_part_of_PBE0's_value_kJ_per_mol": 4.5}, "the_broken_bond_in_PBE0-D3(BJ)": {"ligand": "OH", "distances_Å": {"P–O": 1.604}, "bond_order": 0.91, "relaxed_force_constant_N_per_m": 480, "ligand's_intrinsic_charge_e": -0.37, "ligand's_Bader_charge_e": -0.75, "electronic_energy_to_part_the_unrelaxed_fragments_kJ_per_mol": 406, "their_relaxation_afterwards_kJ_per_mol": {"the rest": -3, "the ligand": 0}}, "ceilings_on_the_rate": {"method": "A rough ceiling, as no path was searched: the equilibrium constant, times the rate at which the two products would rejoin if every collision of hard spheres 5 Å across did so, and at most kT/h. A barrier to rejoining, a change of spin or the need to line up makes the real rate lower, perhaps by powers of ten. It's the forward rate alone, in the high-pressure limit, so a small molecule at a reactor's pressure can be far slower, and a surface far faster. The rates aren't checked against measurements, and an error of 10 kJ/mol changes one 8-fold at 300 °C. The methods share their entropies, whose error can be tenfold too, and isn't in the spread.", "200 °C": {"log10_of_the_rate_per_s": {"ωB97M-V": -27.1, "PBE0-D3(BJ)": -25.0, "r²SCAN-D4": -24.8, "ωB97M(2)": -27.2, "CCSD(T)": -26.3}, "spread_across_methods_in_powers_of_ten": 2.4, "in_ωB97M-V": {"set_by": "the products' parting", "ΔH_kJ_per_mol": 411, "log10_of_the_prefactor_of_exp(−ΔH/RT)_per_s": 18.2}}, "300 °C": {"log10_of_the_rate_per_s": {"ωB97M-V": -19.3, "PBE0-D3(BJ)": -17.5, "r²SCAN-D4": -17.3, "ωB97M(2)": -19.3, "CCSD(T)": -18.5}, "spread_across_methods_in_powers_of_ten": 2.0, "in_ωB97M-V": {"set_by": "the products' parting", "ΔH_kJ_per_mol": 410, "log10_of_the_prefactor_of_exp(−ΔH/RT)_per_s": 18.1}}, "400 °C": {"log10_of_the_rate_per_s": {"ωB97M-V": -13.7, "PBE0-D3(BJ)": -12.3, "r²SCAN-D4": -12.1, "ωB97M(2)": -13.8, "CCSD(T)": -13.1}, "spread_across_methods_in_powers_of_ten": 1.7, "in_ωB97M-V": {"set_by": "the products' parting", "ΔH_kJ_per_mol": 410, "log10_of_the_prefactor_of_exp(−ΔH/RT)_per_s": 18.0}}}, "species": [{"species": "PCl2(OH)", "name": "dichloro(hydroxy)phosphine", "formula": "HCl2OP", "spin": "singlet", "starts_relaxed": {"by the learned potential": 24, "by DFT, until clearly higher": 3}, "in_PBE0-D3(BJ)": {"bonds_to_the_centre": [{"ligand": "Cl", "count": 2, "distances_Å": {"P–Cl": 2.069}, "bond_order": 0.89, "relaxed_force_constant_N_per_m": 228, "ligand's_intrinsic_charge_e": -0.28}, {"ligand": "OH", "count": 1, "distances_Å": {"P–O": 1.604}, "bond_order": 0.91, "relaxed_force_constant_N_per_m": 480, "ligand's_intrinsic_charge_e": -0.37}], "angles_degrees": {"Cl–P–Cl": [99], "Cl–P–O": [101]}, "centre's_charge_e": {"intrinsic": 0.94, "Bader": 1.9}, "dipole_moment_D": 1.17, "highest_filled_level_eV": -8.23, "orbital_gap_eV": 7.1, "zero_point_energy_kJ_per_mol": 46.8, "entropy_at_298_K_J_per_mol_K": 314, "strongest_harmonic_infrared_bands_[cm⁻¹,km/mol]": [[401, 49], [493, 242], [504, 54], [869, 234], [3812, 78]], "atoms_Å": "P 0.000 0.000 0.000; Cl -0.915 -1.819 0.369; Cl -1.489 0.869 -1.145; O -0.202 0.748 1.405; H -1.098 0.754 1.761"}}, {"species": "PCl2", "name": "phosphorus dichloride", "formula": "Cl2P", "spin": "doublet", "⟨S²⟩_in_ωB97M-V": 0.753, "starts_relaxed": {"by the learned potential": 8, "by DFT, until clearly higher": 3}, "in_PBE0-D3(BJ)": {"bonds_to_the_centre": [{"ligand": "Cl", "count": 2, "distances_Å": {"P–Cl": 2.034}, "bond_order": 1.05, "relaxed_force_constant_N_per_m": 269, "ligand's_intrinsic_charge_e": -0.21}], "angles_degrees": {"Cl–P–Cl": [102]}, "centre's_charge_e": {"intrinsic": 0.42, "Bader": 1.13}, "centre's_intrinsic_spin_population": 0.84, "dipole_moment_D": 0.57, "highest_filled_level_eV": -6.64, "orbital_gap_eV": 3.46, "zero_point_energy_kJ_per_mol": 7.6, "entropy_at_298_K_J_per_mol_K": 287, "strongest_harmonic_infrared_bands_[cm⁻¹,km/mol]": [[207, 1], [524, 145], [534, 38]], "atoms_Å": "P 0.000 0.000 0.000; Cl -0.631 -0.293 1.912; Cl 1.690 -1.129 -0.078"}}, {"species": "OH", "name": "hydroxyl radical", "formula": "HO", "smiles": "[OH]", "spin": "doublet", "⟨S²⟩_in_ωB97M-V": 0.753}], "run_times": ["search over shapes, conformers and spins, with the learned potential OrbMol-v2, 3 runs (2 to 5 atoms): 11 to 21 s each on 4 vCPUs (AMD EPYC, Intel Xeon).", "PBE0-D3(BJ) relaxations and vibrations, in the DFT code, 3 runs (2 to 5 atoms): 5 to 78 s each on 4 vCPUs (AMD EPYC).", "single points in four functionals, with PBE0's charges and bond orders, in the DFT code, 3 runs (2 to 5 atoms): 8 to 37 s each on 4 vCPUs (AMD EPYC).", "CCSD(T) in a triple-zeta basis, and MP2 in a quadruple-zeta one, in the DFT code (5 atoms): 17 s on 8 vCPUs (AMD EPYC).", "CCSD(T) in a triple-zeta basis, and MP2 in a quadruple-zeta one, in the DFT code, 2 runs (2 to 3 atoms): 3 to 9 s each on 4 vCPUs (AMD EPYC).", "PBE0-D3(BJ) single points of the two unrelaxed fragments, in the DFT code (3 atoms): 8 s on 4 vCPUs (AMD EPYC)."]}